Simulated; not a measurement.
{"formula": "La3Al4Ge4", "space_group": "C2/m", "property": "electric field gradients and quadrupole couplings", "method": {"name": "r²SCAN", "program": "dft", "known_error": "In our tests on 74 crystals, 83 quadrupole couplings of various elements lay typically 10% from the measured ones, and within 25% four times in five, though small ones can be far off."}, "notes": ["The gradients are for atoms at rest. Vzz is the tensor's principal value of largest size. A coupling is the size of eQVzz/h, for the isotope's tabulated quadrupole moment Q (Stone, IAEA, INDC(NDS)-0833, 2021). A site's number counts its element's sites in the structure's order.", "At La1, La2, Ge1 and Ge2, a coarser mesh of k-points may change the gradient by up to a quarter, or by 0.04 × 10²¹ V/m² where it is small."], "caution": "Some of these results are doubtful; see the notes after them.", "structure": {"cell": {"a": 26.909, "b": 4.246, "c": 4.365, "beta": 94.25}, "sites": [["La", "2a", 0, 0, 0], ["La", "4i", 0.3587, 0, 0.934], ["Al", "4i", 0.0938, 0, 0.5335], ["Al", "4i", 0.2482, 0, 0.1926], ["Ge", "4i", 0.1868, 0, 0.614], ["Ge", "4i", 0.4531, 0, 0.4727]], "relaxed_in": "r²SCAN", "starting_structure": "a calculated one from the Alexandria database"}, "values": {"sites": {"La1": {"Vzz_1e21_V_per_m2": 3.25, "asymmetry": 0.8, "isotope": "139La", "quadrupole_coupling_size_MHz": 16.2, "highest_NQR_line_MHz": 3.23}, "La2": {"Vzz_1e21_V_per_m2": -3.55, "asymmetry": 0.79, "isotope": "139La", "quadrupole_coupling_size_MHz": 17.7, "highest_NQR_line_MHz": 3.53}, "Al1": {"Vzz_1e21_V_per_m2": -0.63, "asymmetry": 0.54, "Vzz_axis": "at 79° to its shortest bond (to Ge)", "isotope": "27Al", "quadrupole_coupling_size_MHz": 2.24, "highest_NQR_line_MHz": 0.639}, "Al2": {"Vzz_1e21_V_per_m2": 2.36, "asymmetry": 0.95, "Vzz_axis": "at 84° to its shortest bond (to Ge)", "isotope": "27Al", "quadrupole_coupling_size_MHz": 8.37, "highest_NQR_line_MHz": 2.23}, "Ge1": {"Vzz_1e21_V_per_m2": 5.84, "asymmetry": 0.24, "isotope": "73Ge", "quadrupole_coupling_size_MHz": 27.7, "highest_NQR_line_MHz": 4.59}, "Ge2": {"Vzz_1e21_V_per_m2": 8.71, "asymmetry": 0.51, "isotope": "73Ge", "quadrupole_coupling_size_MHz": 41.3, "highest_NQR_line_MHz": 6.73}}}, "ground_state": {"method": "r²SCAN", "program": "dft", "energy_above_hull_meV_per_atom": 99, "magnetic_order": "none"}, "notes_on_the_results": {"notes": ["By Löwdin's projections, Al1's p orbital along the axis of Vzz holds 0.83 electrons, and the two across it 0.68 each on average; Al2's p orbital along the axis of Vzz holds 0.57 electrons, and the two across it 0.69 each on average. These counts move charge from anions to cations, so they compare only between sites with like neighbours, and to about 0.03 electron. In our tests an imbalance of under 0.2 electron followed the gradient poorly.", "Where the asymmetry is near 1, Vzz's sign and axis say little."]}, "run_times": {"this_property": ["r²SCAN single point with electric field gradients, 2 runs (11 atoms): 15 s (400 k-points) and 19 s (810 k-points) on 16 vCPUs (AMD EPYC).", "r²SCAN single point (11 atoms, 400 k-points): 14 s on 16 vCPUs (AMD EPYC).", "Together these used 13 vCPU-minutes."]}}